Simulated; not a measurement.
{"material": "amorphous SiO₂/largely crystalline HfO₂ with an oxide layer of 75% Nb and 25% Mo", "family": "dipole layers between amorphous silica and largely crystalline hafnia", "design": {"dopant": "Mo", "codopant": "Nb", "share": 75}, "added_cations_1e14_per_cm2": {"Mo": 1.81, "Nb": 5.44}, "method": "Learned potentials made this structure. NEP89 quenched the two films, and PET-MAD relaxed them, and then, with every mass set to 25 u, melted the middle of the stack at 5000 K, held it at 3200 K for 4.5 ps, cooled it to 1400 K in 9 ps and then to 100 K, and relaxed it. r²SCAN at 500 eV (PAW, Γ point, dipole correction) then relaxed it for up to 12 steps, towards 0.12 eV/Å. Atoms tagged 0 stayed where the potentials put them, and those tagged 2 moved as one body. The undoped stacks' and crystalline oxides' values were calculated beforehand in the DFT code, with the same PAW files. A threshold shift is the vacuum step of a blank, which is the same stack with a layer of HfO₂, less this stack's.", "check_against_measurements": "This method missed its check: for six elements, differences between mean shifts were 0.32 V off, where 0.25 was allowed and predicting no change gives 0.44. That supports a large change's direction, and not its size. The other quantities are unchecked. No measured shift was compared for Mo. No measured shift was compared for Nb.", "limits": "There is no silicon channel, gate metal or fixed charge, and the layer was put at the interface by hand. The potentials have no explicit long-range electrostatics. PET-MAD's energies favour large dipoles more than r²SCAN's do, so it probably exaggerates differences between layers. The slab's free faces can set its gap. The melt's height is fixed by an assumed volume for each oxide, which the added thickness mostly repeats.", "note": "This is one small glass. Its step scatters from glass to glass by 0.6 to 1.2 V, depending on the layer, so only the mean of many is a prediction. A state's shares are as the DFT code divides it among the atoms, and another division would give other shares.", "zero_of_the_shifts": "The blank only adds HfO₂ to HfO₂, which should shift nothing, yet its vacuum step lies 0.26 ± 0.05 V from that of the stack with no layer, for an unknown cause. So the zero of these shifts is unsure by about that much, and those from the blank were mostly more negative than the measured ones. This layer's mean shift is negative from the blank and positive from the stack with no layer, so the calculation doesn't show which way it moves a threshold.", "threshold_shift_of_all_cells_V": {"mean": -0.178, "standard_error": 0.065, "cells": 124, "mean_from_the_stack_with_no_layer": 0.084}, "r2SCAN": {"vacuum_step_hafnia_less_silica_eV": -2.686, "slab_gap_eV": 2.822, "highest_filled_state_shares": {"Si": 0.03, "O": 0.95, "Hf": 0.01, "Nb": 0.01, "Mo": 0.0}, "lowest_empty_state_shares": {"Si": 0.0, "O": 0.33, "Hf": 0.05, "Nb": 0.6, "Mo": 0.02}, "threshold_shift_V": 1.081, "largest_force_left_eV_per_angstrom": 0.087, "dopants": {"Mo": {"effective_coordination_number": 3.82, "oxygen_bond_angstrom": 1.763, "share_of_its_oxygens_on_Si": 0.12, "share_of_its_oxygens_on_Hf": 0.5}, "Nb": {"effective_coordination_number": 5.26, "oxygen_bond_angstrom": 1.955, "share_of_its_oxygens_on_Si": 0.34, "share_of_its_oxygens_on_Hf": 0.59}}, "Si_O_Si_bridges": 40, "oxygens_on_one_Si": 16, "O_O_bonds": 0}, "structure_from_the_learned_potentials": {"cell_angstrom": [10.5, 10.5, 30.0], "elements": "Si Si O O Si O O Si O Si Si Si O O O O Si Si O O O O Si O O O O O Si O Si O O O O O Si O Si O Si O O O O O O O O O Si O Si Si Si Si O Si O O O O O Si Si O O O O O O Si O Hf O Hf O O O O O O O O O Hf O Hf Hf O O O O O O Hf Hf O Hf Hf O O O O O O Hf Hf O Hf Hf Hf O O Hf O Hf O O Hf O Hf O O Hf Hf O Hf O O O O O O Hf O O O O Hf O Hf O O O Nb Nb O O O Mo Nb O O O O O O Nb O O O Nb O O O O Nb O O O Mo O", "tags": "01100001000110100010110101011010010101101011100000010111000111101101010122212111112121121221121211112112222111212221222222221211222111221122111111111111111111111111111111111", "positions_angstrom": [[4.136, 7.156, 6.299], [7.14, 8.172, 12.309], [5.262, 3.355, 10.691], [8.192, 3.64, 8.617], [0.783, 10.255, 5.951], [3.46, 0.611, 8.983], [5.888, 6.121, 8.517], [2.734, 6.587, 10.769], [10.328, 5.417, 7.895], [1.398, 2.364, 6.444], [1.23, 7.497, 5.87], [1.158, 8.576, 16.483], [7.086, 6.582, 11.931], [1.045, 3.868, 6.02], [2.773, 2.711, 10.208], [9.166, 0.664, 8.816], [3.33, 0.616, 7.375], [4.938, 7.411, 8.914], [6.282, 0.848, 17.12], [4.761, 0.127, 6.836], [6.262, 3.694, 13.137], [8.574, 4.839, 13.398], [5.347, 4.935, 7.495], [0.646, 8.226, 14.999], [4.253, 4.158, 8.404], [6.716, 5.586, 14.996], [7.31, 9.97, 7.052], [1.465, 6.521, 9.739], [9.655, 8.183, 11.057], [4.71, 5.647, 6.18], [8.618, 3.45, 10.155], [0.608, 2.029, 7.825], [0.932, 1.259, 5.315], [1.095, 0.694, 10.052], [3.703, 7.352, 7.857], [3.322, 5.086, 10.811], [5.804, 9.42, 7.12], [8.629, 0.763, 17.566], [7.289, 4.275, 14.241], [8.168, 1.87, 6.67], [10.486, 1.514, 9.231], [9.794, 10.191, 6.547], [1.305, 0.213, 13.896], [5.669, 1.3, 12.343], [3.512, 0.246, 17.381], [0.265, 6.257, 5.426], [1.03, 7.616, 7.499], [5.348, 8.243, 6.052], [2.071, 10.156, 6.969], [5.714, 8.797, 8.624], [7.937, 3.423, 7.043], [10.064, 2.742, 10.172], [8.584, 0.428, 7.294], [2.64, 1.108, 10.259], [3.904, 3.851, 9.989], [8.514, 5.766, 12.079], [6.418, 3.913, 6.867], [10.377, 4.962, 6.333], [2.784, 7.264, 5.442], [4.103, 7.429, 10.306], [8.197, 8.883, 11.311], [8.735, 4.934, 10.734], [5.245, 7.836, 15.357], [0.256, 6.779, 8.664], [6.204, 2.725, 11.836], [5.748, 8.99, 12.235], [2.973, 2.084, 6.746], [9.674, 7.665, 9.491], [0.846, 8.879, 5.1], [7.647, 3.075, 15.312], [8.918, 4.305, 6.089], [7.434, 10.146, 17.574], [3.605, 0.379, 24.836], [10.225, 7.376, 23.373], [6.091, 2.127, 23.073], [8.646, 5.611, 20.788], [6.089, 5.626, 23.08], [4.811, 7.366, 21.221], [3.887, 2.76, 16.317], [4.809, 3.897, 21.236], [2.04, 3.171, 14.079], [9.937, 0.376, 21.189], [0.84, 9.125, 23.081], [4.418, 8.297, 18.915], [0.837, 5.627, 23.086], [0.546, 7.646, 19.628], [1.397, 4.416, 17.854], [2.312, 2.127, 24.465], [3.51, 2.186, 20.646], [8.853, 3.875, 24.842], [8.814, 2.132, 22.877], [10.116, 5.708, 19.27], [9.699, 9.146, 19.28], [3.567, 2.134, 22.881], [7.339, 0.501, 21.073], [10.224, 3.877, 23.37], [0.723, 3.605, 19.528], [9.96, 7.329, 21.276], [2.208, 4.024, 16.003], [8.534, 2.07, 20.82], [6.09, 9.126, 23.078], [4.669, 2.6, 19.126], [9.976, 3.925, 21.202], [3.565, 9.125, 22.884], [3.603, 3.876, 24.839], [8.811, 5.626, 22.885], [2.311, 5.625, 24.47], [3.499, 8.971, 20.615], [4.742, 5.642, 19.177], [8.381, 9.392, 20.825], [2.311, 9.125, 24.468], [0.386, 0.315, 18.931], [8.854, 0.379, 24.831], [8.852, 7.376, 24.843], [7.56, 9.125, 24.466], [2.267, 7.087, 20.521], [10.228, 0.377, 23.364], [6.412, 3.875, 24.891], [3.562, 5.626, 22.883], [7.562, 2.127, 24.461], [3.602, 7.376, 24.838], [4.978, 0.377, 23.367], [6.414, 0.378, 24.891], [1.162, 3.875, 24.897], [3.564, 5.594, 20.802], [7.56, 5.625, 24.468], [7.425, 3.879, 21.038], [4.186, 7.161, 16.891], [1.165, 0.378, 24.891], [1.162, 7.378, 24.901], [6.412, 7.377, 24.893], [7.061, 9.295, 18.943], [4.212, 0.31, 21.06], [0.71, 9.968, 17.165], [4.974, 3.876, 23.366], [8.814, 9.123, 22.883], [1.719, 9.446, 19.808], [6.392, 3.82, 17.508], [0.84, 2.128, 23.078], [4.975, 7.374, 23.367], [3.444, 5.531, 16.189], [1.435, 8.659, 13.213], [7.456, 7.517, 20.791], [2.294, 4.029, 20.707], [9.208, 3.91, 17.453], [6.101, 3.852, 19.477], [4.541, 10.289, 12.841], [7.344, 2.388, 19.143], [2.746, 8.398, 16.574], [7.637, 2.579, 11.095], [4.554, 1.14, 16.425], [6.119, 7.325, 19.359], [0.321, 9.106, 11.62], [3.343, 9.114, 13.558], [7.19, 5.603, 19.348], [6.232, 7.103, 17.508], [3.248, 0.378, 11.57], [2.232, 7.131, 12.186], [10.119, 5.62, 17.04], [9.91, 2.106, 19.279], [7.623, 8.157, 13.871], [9.805, 2.209, 13.794], [7.85, 2.687, 17.18], [4.643, 0.527, 14.745], [1.852, 1.765, 19.566], [9.688, 6.883, 12.08], [0.636, 7.346, 17.547], [7.057, 7.435, 15.523], [0.525, 5.166, 15.544], [0.907, 2.188, 16.201], [8.694, 6.556, 16.456], [0.832, 1.855, 14.427], [7.589, 9.112, 16.377]]}, "structure_after_r2SCAN": {"cell_angstrom": [10.5, 10.5, 30.0], "elements": "Si Si O O Si O O Si O Si Si Si O O O O Si Si O O O O Si O O O O O Si O Si O O O O O Si O Si O Si O O O O O O O O O Si O Si Si Si Si O Si O O O O O Si Si O O O O O O Si O Hf O Hf O O O O O O O O O Hf O Hf Hf O O O O O O Hf Hf O Hf Hf O O O O O O Hf Hf O Hf Hf Hf O O Hf O Hf O O Hf O Hf O O Hf Hf O Hf O O O O O O Hf O O O O Hf O Hf O O O Nb Nb O O O Mo Nb O O O O O O Nb O O O Nb O O O O Nb O O O Mo O", "tags": "01100001000110100010110101011010010101101011100000010111000111101101010122212111112121121221121211112112222111212221222222221211222111221122111111111111111111111111111111111", "positions_angstrom": [[4.136, 7.156, 6.299], [7.117, 8.276, 12.145], [5.183, 3.263, 10.681], [8.192, 3.64, 8.617], [0.783, 10.255, 5.951], [3.46, 0.611, 8.983], [5.888, 6.121, 8.517], [2.73, 6.601, 10.763], [10.328, 5.417, 7.895], [1.398, 2.364, 6.444], [1.23, 7.497, 5.87], [1.147, 8.809, 16.301], [7.084, 6.682, 11.778], [1.045, 3.868, 6.02], [2.686, 2.77, 10.129], [9.166, 0.664, 8.816], [3.33, 0.616, 7.375], [4.938, 7.411, 8.914], [6.226, 1.015, 16.985], [4.761, 0.127, 6.836], [6.182, 3.836, 13.067], [8.529, 4.969, 13.313], [5.347, 4.935, 7.495], [0.573, 8.409, 14.857], [4.253, 4.158, 8.404], [6.674, 5.742, 14.897], [7.31, 9.97, 7.052], [1.45, 6.519, 9.75], [9.635, 8.281, 10.952], [4.71, 5.647, 6.18], [8.639, 3.5, 10.148], [0.608, 2.029, 7.825], [0.932, 1.259, 5.315], [1.09, 0.712, 10.046], [3.703, 7.352, 7.857], [3.339, 5.106, 10.824], [5.804, 9.42, 7.12], [8.603, 0.929, 17.406], [7.231, 4.43, 14.136], [8.168, 1.87, 6.67], [10.476, 1.527, 9.224], [9.794, 10.191, 6.547], [1.287, 0.371, 13.719], [5.756, 1.345, 12.427], [3.413, 0.553, 17.363], [0.265, 6.257, 5.426], [1.03, 7.616, 7.499], [5.348, 8.243, 6.052], [2.071, 10.156, 6.969], [5.714, 8.797, 8.624], [7.937, 3.423, 7.043], [10.06, 2.751, 10.178], [8.584, 0.428, 7.294], [2.622, 1.168, 10.213], [3.871, 3.864, 9.973], [8.514, 5.875, 11.977], [6.418, 3.913, 6.867], [10.377, 4.962, 6.333], [2.784, 7.264, 5.442], [4.09, 7.446, 10.298], [8.178, 8.993, 11.163], [8.804, 5.001, 10.676], [5.25, 8.044, 15.122], [0.256, 6.779, 8.664], [6.187, 2.776, 11.832], [5.712, 9.067, 12.118], [2.973, 2.084, 6.746], [9.656, 7.691, 9.425], [0.846, 8.879, 5.1], [7.622, 3.214, 15.189], [8.918, 4.305, 6.089], [7.385, 10.338, 17.378], [3.578, 0.606, 24.615], [10.198, 7.604, 23.151], [6.064, 2.354, 22.851], [8.626, 5.839, 20.563], [6.061, 5.853, 22.858], [4.797, 7.597, 20.998], [3.864, 3.006, 16.137], [4.787, 4.12, 21.017], [2.033, 3.354, 13.857], [9.92, 0.607, 20.955], [0.812, 9.352, 22.859], [4.378, 8.509, 18.687], [0.81, 5.855, 22.865], [0.535, 7.877, 19.429], [1.371, 4.609, 17.609], [2.285, 2.355, 24.243], [3.472, 2.416, 20.41], [8.826, 4.103, 24.62], [8.787, 2.359, 22.656], [10.113, 5.929, 19.067], [9.669, 9.352, 19.072], [3.54, 2.361, 22.659], [7.33, 0.705, 20.875], [10.197, 4.104, 23.148], [0.691, 3.838, 19.299], [9.93, 7.561, 21.064], [2.198, 4.248, 15.74], [8.502, 2.288, 20.599], [6.062, 9.353, 22.856], [4.616, 2.83, 18.89], [9.95, 4.142, 20.99], [3.538, 9.352, 22.663], [3.576, 4.104, 24.618], [8.784, 5.853, 22.663], [2.284, 5.853, 24.248], [3.469, 9.202, 20.371], [4.726, 5.849, 18.973], [8.357, 9.587, 20.609], [2.283, 9.352, 24.246], [0.34, 0.548, 18.728], [8.826, 0.606, 24.61], [8.825, 7.604, 24.621], [7.532, 9.352, 24.244], [2.253, 7.325, 20.323], [10.2, 0.604, 23.143], [6.385, 4.103, 24.669], [3.535, 5.853, 22.661], [7.534, 2.355, 24.24], [3.575, 7.603, 24.616], [4.95, 0.604, 23.145], [6.387, 0.606, 24.669], [1.135, 4.102, 24.675], [3.543, 5.822, 20.585], [7.532, 5.852, 24.246], [7.394, 4.106, 20.81], [4.159, 7.423, 16.639], [1.137, 0.605, 24.669], [1.135, 7.606, 24.679], [6.384, 7.604, 24.672], [7.021, 9.478, 18.754], [4.167, 0.542, 20.829], [0.674, 10.192, 16.978], [4.947, 4.104, 23.144], [8.786, 9.35, 22.661], [1.684, 9.673, 19.602], [6.402, 4.036, 17.332], [0.812, 2.356, 22.856], [4.947, 7.602, 23.145], [3.378, 5.796, 15.99], [1.41, 8.758, 13.08], [7.428, 7.722, 20.601], [2.272, 4.272, 20.46], [9.191, 4.158, 17.258], [6.071, 4.088, 19.251], [4.537, 10.371, 12.798], [7.274, 2.565, 18.958], [2.746, 8.696, 16.343], [7.628, 2.694, 11.112], [4.481, 1.372, 16.357], [6.094, 7.549, 19.145], [0.317, 9.199, 11.484], [3.308, 9.205, 13.476], [7.181, 5.837, 19.126], [6.2, 7.31, 17.306], [3.285, 0.531, 11.551], [2.208, 7.173, 12.168], [10.143, 5.851, 16.822], [9.85, 2.353, 19.034], [7.647, 8.275, 13.696], [9.802, 2.371, 13.556], [7.889, 2.873, 17.035], [4.498, 0.65, 14.732], [1.794, 1.998, 19.378], [9.664, 7.012, 12.016], [0.678, 7.564, 17.371], [7.06, 7.606, 15.344], [0.517, 5.408, 15.31], [0.871, 2.415, 15.971], [8.698, 6.787, 16.283], [0.823, 2.025, 14.202], [7.552, 9.312, 16.183]]}, "run_times": ["melt and quench of 2 cells with the learned potential PET-MAD, 64 runs (173 atoms): 2,499 to 8,274 s each on 4 vCPUs (AMD EPYC, Intel Xeon).", "r²SCAN relaxation, 127 runs (173 atoms): 129 to 1,338 s each on 16 vCPUs (AMD EPYC, Intel Xeon).", "HSE06 single point, 4 runs (173 atoms): 445 to 1,099 s each on 16 vCPUs (AMD EPYC, Intel Xeon)."]}